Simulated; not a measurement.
{"formula": "VAs", "space_group": "Cmcm", "property": "shifts of the vibrations at Γ with pressure", "method": {"name": "harmonic modes at Γ, from force constants by displacements in r²SCAN, in cells with 2% less and more volume, with the shape and atoms relaxed, in the same magnetic order", "program": "The DFT code, with our own scripts for the modes and their slopes", "known_error": "In our only test on a metal, Sb, the slope was nearly twice the measured one, while in 14 insulators without moments, half of 62 measured slopes, all under 10 cm⁻¹ per GPa, were met within 0.4."}, "notes": ["A Grüneisen parameter is −d ln ν/d ln V, and a slope is that times the frequency over the bulk modulus, both at zero pressure and 0 K.", "In our tests on 20 non-magnetic metals in r²SCAN, 1.5 times the k-points along each axis changed the highest line's Grüneisen parameter by 3% or less in 18, and by 10 and 14% in the other two.", "In our tests, two codes' Grüneisen parameters differed by up to 0.15 for lines above 170 cm⁻¹, and mostly by up to 0.4 for those from 90 to 150, and none under 90 was compared.", "The k-points can move a metal's low modes far: in our tests a denser mesh raised one by half in one metal, and made a large imaginary one real in another.", "The remaining notes are on the crystal's structure and ground state.", "A non-collinear magnetic order, of which none was calculated, may be lower.", "r²SCAN can give a metal moments that are too large, or that the real one lacks, and can choose the wrong order.", "r²SCAN's large moments on V made several metals' volumes over 5% too large in our tests."], "caution": "Some of these results are doubtful; see the notes after them.", "values": {"highest_mode_slope_cm-1_per_GPa": 3.5, "highest_mode_gruneisen_parameter": 1.09, "least_gruneisen_parameter_of_modes_from_50_cm-1": 1.09, "modes": [{"frequency_cm-1": 183, "symmetry": "B1g", "allowed_in": "Raman", "gruneisen_parameter": 1.33, "slope_cm-1_per_GPa": 2.4, "kinetic_energy_and_motion": "As 100%"}, {"frequency_cm-1": 191, "symmetry": "Ag", "allowed_in": "Raman", "gruneisen_parameter": 1.22, "slope_cm-1_per_GPa": 2.3, "kinetic_energy_and_motion": "As 100%"}, {"frequency_cm-1": 217, "symmetry": "Au", "allowed_in": "neither Raman nor infrared", "gruneisen_parameter": 1.75, "slope_cm-1_per_GPa": 3.7, "kinetic_energy_and_motion": "V 100%"}, {"frequency_cm-1": 218, "symmetry": "B1u", "allowed_in": "infrared", "gruneisen_parameter": 1.88, "slope_cm-1_per_GPa": 4.0, "kinetic_energy_and_motion": "V 100%"}, {"frequency_cm-1": 222, "symmetry": "B3g", "allowed_in": "Raman", "gruneisen_parameter": 1.42, "slope_cm-1_per_GPa": 3.1, "kinetic_energy_and_motion": "As 100%"}, {"frequency_cm-1": 252, "symmetry": "B3u", "allowed_in": "infrared", "gruneisen_parameter": 1.78, "slope_cm-1_per_GPa": 4.4, "kinetic_energy_and_motion": "V 60%, As 40%; stretches V–As"}, {"frequency_cm-1": 272, "symmetry": "B1u", "allowed_in": "infrared", "gruneisen_parameter": 1.89, "slope_cm-1_per_GPa": 5.1, "kinetic_energy_and_motion": "V 60%, As 40%; stretches V–As"}, {"frequency_cm-1": 280, "symmetry": "B2u", "allowed_in": "infrared", "gruneisen_parameter": 1.15, "slope_cm-1_per_GPa": 3.2, "kinetic_energy_and_motion": "V 60%, As 40%; stretches V–As"}, {"frequency_cm-1": 327, "symmetry": "B2u", "allowed_in": "infrared", "gruneisen_parameter": 1.09, "slope_cm-1_per_GPa": 3.5, "kinetic_energy_and_motion": "V 99%"}], "bulk_modulus_GPa": 101, "percent_change_of_axes_for_1_percent_of_volume": {"a": 0.38, "b": 0.54, "c": 0.08}}, "structure": {"cell": {"a": 3.453, "b": 6.127, "c": 6.186}, "sites": [["V", "4a", 0, 0, 0], ["As", "4c", 0, 0.3328, 0.25]], "relaxed_in": "r²SCAN", "starting_structure": "a calculated one from the Materials Project"}, "ground_state": {"method": "r²SCAN", "program": "dft", "energy_above_hull_meV_per_atom": 0, "magnetic_order": "antiferromagnetic"}, "notes_on_the_results": {"notes": ["If it's really a metal, free electrons largely hide the infrared lines.", "A separate calculation of its harmonic spectrum, by frozen waves, found no imaginary mode at its own wavevectors.", "The remaining notes are on the crystal's structure and ground state.", "The crystal's relaxation moved far from the starting structure.", "The crystal's relaxation began in space group Pnma with 8 atoms in the primitive cell, and ended within 0.03 Å of the higher symmetry of space group Cmcm."]}, "run_times": {"this_property": ["r²SCAN relaxation in a fixed cell, 6 runs (8 atoms, 648 k-points, spin-polarised): from 24 s (1 step) to 45 s (3 steps) on 16 vCPUs (AMD EPYC), summing to 3.2 min.", "r²SCAN finite-difference Γ-point phonons with their ground state, 3 runs (8 atoms, 648 k-points, spin-polarised): 11 to 13 min each on 16 vCPUs (AMD EPYC), summing to 36 min.", "Together these used 10 vCPU-hours."]}}